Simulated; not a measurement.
{"formula": "CsKCuBr4", "space_group": "P2_1/m", "property": "relaxed structure and formation energy", "method": {"name": "r²SCAN+U+rVV10 (U = 3 eV on Cu)", "program": "dft", "known_error": "On oxides, oxysalts and halides of mono- and divalent Cu in our tests, each left out of the fit of its elements' energies, it missed measured formation enthalpies by 0.02 eV per atom on average. Its competing phases and elements may have used any of our builds. Put on one zero, their energies agreed within 0.13 meV per atom in nine of ten, but about one magnetic run in fifty ended in another state."}, "notes": ["DFT took every step of the relaxation. No distortion of lower symmetry was looked for, except any that an order of spins or orbitals brings, so the crystal may be unstable against one.", "The hull is built from a list of measured and predicted phases of these elements, in the same method. Most of those were relaxed by a learned potential and then loosely by DFT, which in a few left the potential's cell as it was.", "The energies of the metals with a U, and of O₂, F₂ and Cl₂, each have a shift that is fitted to measured formation enthalpies.", "A label such as Br1 counts that element's sites, in the structure's order.", "The formation energy is relative to bcc Cs, bcc K, Cu's fitted energy and solid Br₂.", "Our list of phases has no other structure of this formula, so none was compared.", "Its gap is called direct or indirect in the zone of the magnetic cell, which is twice as large as the crystal's primitive cell and folds its bands.", "In our tests on five chlorides and bromides, the gap in r²SCAN with a U was up to 1.5 eV too narrow.", "r²SCAN+U+rVV10 can choose the wrong magnetic order, or give one to a crystal that really has none."], "caution": "Some of these results are doubtful; see the notes after them.", "values": {"formation_energy_eV_per_atom": -1.346, "energy_above_hull_meV_per_atom": 23, "band_gap_eV": 0.59, "gap_is_direct": false, "least_direct_gap_eV": 0.61, "density_g_per_cm3": 3.98, "volume_Å3_per_atom": 33.1, "magnetic_order": "antiferromagnetic", "kind_of_order_is_decided_in_this_method": true, "net_moment_μB_per_formula_unit": 0.0, "dimensions_of_bonding": 3, "is_polar": false, "nearest_neighbours_Å": {"Cu–Br": 2.37, "K–Br": 3.26, "Cs–Br": 3.56}, "neighbours": {"Cs": "11 Br at 3.56 to 4.10 Å and 1 Cu at 3.88 Å", "K": "9 Br (7 at 3.26 to 3.51 and 2 at 3.96 Å) and 2 Cu at 3.49 and 3.56 Å", "Cu": "4 Br (3 at 2.37 and 1 at 2.38 Å) [CuBr₄ tetrahedron, angles 101 to 129°]", "Br1": "1 Cu at 2.38 Å, 4 K (1 at 3.26, 1 at 3.28 and 2 at 3.96 Å) and 1 Cs at 3.56 Å", "Br2": "1 Cu at 2.37 Å, 1 K at 3.38 Å and 4 Cs (1 at 3.76, 1 at 3.83 and 2 at 3.87 Å)", "Br3": "1 Cu at 2.37 Å, 2 K at 3.36 and 3.51 Å and 3 Cs (1 at 3.78, 1 at 3.80 and 1 at 4.10 Å)"}, "lowest_mixture_of_other_formulas": [{"formula": "CsCuBr3", "space_group": "C222_1", "share_of_atoms": 0.714, "formation_energy_eV_per_atom": -1.125, "structure_is_from": "the Materials Project"}, {"formula": "KBr", "space_group": "Fm-3m", "share_of_atoms": 0.286, "formation_energy_eV_per_atom": -1.979, "structure_is_from": "the Materials Project"}], "energy_above_that_mixture_meV_per_atom": 23}, "structure": {"cell": {"a": 6.325, "b": 7.678, "c": 9.717, "beta": 100.84}, "sites": [["Cs", "2e", 0.2327, 0.25, 0.4136], ["K", "2e", 0.6627, 0.25, 0.9557], ["Cu", "2e", 0.1215, 0.25, 0.7932], ["Br", "2e", 0.1856, 0.25, 0.0424], ["Br", "2e", 0.7897, 0.25, 0.633], ["Br", "4f", 0.2817, 0.5179, 0.7465]], "relaxed_in": "r²SCAN+U+rVV10 (U = 3 eV on Cu)", "before_relaxation": {"source": "a calculated one from the Alexandria database", "space_group": "P2_1/m", "cell": {"a": 6.956, "b": 7.518, "c": 10.218, "beta": 107.31}, "sites": [["Cs", "2e", 0.2158, 0.25, 0.4162], ["K", "2e", 0.6675, 0.25, 0.9576], ["Cu", "2e", 0.1011, 0.25, 0.7982], ["Br", "2e", 0.1835, 0.25, 0.0439], ["Br", "2e", 0.7629, 0.25, 0.6474], ["Br", "4f", 0.2729, 0.5089, 0.7468]]}}, "notes_on_the_results": {"notes": ["Started from a learned potential's guess instead, DFT relaxes the crystal into another form, which isn't clearly lower.", "Occupations of the d shells' natural orbitals, out of 1 for each spin, with U = 3 eV on Cu: Cu, majority 1.00 × 5 and minority 1.00 × 4, 0.54.", "The electrons with a U may settle in several states, and this is the lowest that a search found in this cell."]}, "run_times": {"relaxation_and_ground_state": ["The learned potential PET-MAD, first guess at the structure, which DFT may not use (14 atoms): 14 s on 4 vCPUs (AMD EPYC).", "r²SCAN+U+rVV10 single point, 6 runs (14 atoms): from 18 s (40 k-points, light settings) to 67 s (24 k-points, spin-polarised) on 4 vCPUs (Intel Xeon), summing to 4.0 min.", "r²SCAN+U+rVV10 single point, 44 runs (spin-polarised): from 9 s (14 atoms, 40 k-points, light settings) to 1.9 min (14 atoms, 90 k-points) on 16 vCPUs, summing to 26 min.", "r²SCAN+U+rVV10 search for the lowest filling of the orbitals, 5 runs (spin-polarised, light settings): from 64 s to 7.4 min (both of those: 14 atoms, 6 k-points) on 4 vCPUs (Intel Xeon), summing to 21 min.", "r²SCAN+U+rVV10 relaxation, 6 runs (14 atoms, spin-polarised): from 24 s (24 k-points, 2 steps) to 70 s (40 k-points, 11 steps) on 16 vCPUs (Intel Xeon), summing to 4.2 min.", "r²SCAN+U+rVV10 single point with band energies, 2 runs (28 atoms, 48 k-points, spin-polarised): 66 s (bands at 50 k-points) and 5.9 min (bands at 138 k-points) on 16 vCPUs.", "Together these used 12 vCPU-hours."]}}